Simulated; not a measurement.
{"formula": "Ba2LaTaO6", "space_group": "C2/m", "property": "point defect", "of": {"defect": "O vacancy", "site": ["O", "8j", 0.0394, 0.269, 0.3145]}, "method": {"name": "r²SCAN supercell at one k-point, searched from several starting structures in PBEsol, corrected for its size, and set against HSE06's band edges", "program": "VASP 6.6.1, with our DFT code for the band edges and the permittivity, and pydefect 0.10.1 for the correction", "known_error": "Seven anion vacancies' levels were 0.6 eV from measured ones on average; formation energies were 0.5 eV off for Schottky and Frenkel pairs, nearly all in halides, and a like calculation of neutral oxygen vacancies was 0.8 eV off."}, "notes": ["In such a compound of Ta, HSE06's gap may be too wide as well as too narrow, and the levels' depths err with it. The edges' error also passes into the formation energies of charged states, and of those with a shallow or localised carrier.", "The remaining notes are on the crystal's structure and ground state.", "In a wide-gap oxide of Ti, V, Nb, Ta, Mo or W, the gap in r²SCAN is typically 0 to 15% below the measured edge of absorption, by our tests."], "caution": "Some of these results are doubtful; see the notes after them.", "values": {"host_band_gap_eV": 5.1, "stable_charges": [2, 1, 0], "further_charges_may_be_stable": true, "transition_levels": [{"charges": "+2/+1", "above_valence_band_eV": 3.69, "below_conduction_band_eV": 1.41}, {"charges": "+1/0", "above_valence_band_eV": 4.42, "below_conduction_band_eV": 0.67}], "formation_energy_with_fermi_level_at_valence_band_top_eV": {"+2": -6.7, "+1": -3.01, "0": 1.42}, "formation_energy_with_fermi_level_in_mid_gap_eV": -1.6, "growth_for_these_energies": {"favours_the_defect": "most", "chemical_potentials_from_elements_at_0_K_eV": {"O": -5.39}, "in_equilibrium_with": ["elemental Ta", "solid BaO from the Materials Project", "solid BaLa₂O₄ from the Materials Project"]}, "opposite_growth": {"chemical_potentials_from_elements_at_0_K_eV": {"O": -1.1}, "in_equilibrium_with": ["O₂ gas at 1000 K and 1 bar"], "adds_to_formation_energy_eV": 4.29}, "unpaired_electrons": {"+2": 0, "+1": 1, "0": 0}, "capture_of_a_carrier": {"charge_before": 1, "captures": "hole", "zero_phonon_line_eV": 3.69, "relaxation_energy_eV": 0.98, "mean_phonon_energy_meV": 48, "huang_rhys_factor": 20.5, "classical_barrier_to_nonradiative_capture_eV": 1.87, "emission_peak_if_radiative_eV": 2.71, "emission_width_at_300_K_eV": 0.6}}, "structure": {"cell": {"a": 10.533, "b": 6.094, "c": 6.169, "beta": 125.14}, "sites": [["Ba", "4i", 0.2479, 0, 0.7412], ["La", "2a", 0, 0, 0], ["Ta", "2d", 0, 0.5, 0.5], ["O", "4i", 0.2738, 0, 0.2023], ["O", "8j", 0.0394, 0.269, 0.3145]], "relaxed_in": "r²SCAN", "starting_structure": "a calculated one from the Materials Project"}, "ground_state": {"method": "r²SCAN", "program": "our DFT code", "energy_above_hull_meV_per_atom": 0, "magnetic_order": "none"}, "notes_on_the_results": {"notes": ["Charges from +2 to 0 were calculated, in a supercell of 60 atoms whose images lie 10.5 Å apart. There, at one mean-value k-point, away from Γ, VASP relaxed eight defect structures with PBEsol, and then, with r²SCAN, the best at each charge that the defect held. A relaxation stops, often at its first step in the second functional, once it is predicted to gain under 4 meV more in the first or 8 meV in the second, and that gain is counted. One that runs out of steps may have up to 50 meV left. The size correction (after Kumagai and Oba) uses a static permittivity of 30 to 48 by axis. Of two sites it is on the one that is lowest at a charge of +2, by 0.02 eV in PBEsol. Its other charges were started only there, and on another site its levels may differ.", "Aligned by the mean electrostatic potential, HSE06's valence-band top lies 0.72 eV below r²SCAN's, and its conduction-band bottom 0.24 eV above r²SCAN's, whose gap is 4.14 eV with the supercell's settings. These values leave out spin–orbit coupling, which hardly changes the ground state's gap. Unless it is said below, a deep level stays put while those edges move, so its depth changes by that edge's shift.", "At a charge of +2, its nearest Ta (at first 2.00 Å away) moves about 0.1 Å outwards, and its nearest La (at first 2.39 Å away) moves about 0.05 Å outwards. At a charge of +1, with one unpaired electron and 62% of the atoms' spin on one Ta, one La and two Ba, its nearest Ta (at first 2.00 Å away) moves about 0.1 Å outwards, and its nearest La (at first 2.39 Å away) moves about 0.05 Å outwards. At a charge of 0, its nearest Ta (at first 2.00 Å away) moves about 0.05 Å outwards, and its nearest La (at first 2.39 Å away) moves by under 0.05 Å on average.", "At a charge of +1 the defect can capture a hole from the valence-band top, which frees 3.69 eV. The atoms then move, by 4.1 amu^½ Å in mass-weighted distance, and give 0.98 eV to phonons, so the emission peaks at 2.71 eV. Of that relaxation, 0.34 eV is the correction for the cell's size, mostly for the ions' polarisation beyond it. The motion and its forces are only those within the cell. By the forces that set off that motion, the phonons' mean energy is 48 meV, and so the Huang–Rhys factor is 21. That makes the band 0.51 eV wide at half its height in the cold, and 0.60 eV at 300 K. The two states' parabolas cross 1.9 eV up, which is the classical barrier to capture without light. Any error in HSE06's gap passes into these energies. Stiff modes rule the phonons' mean energy, so the Huang–Rhys factor is a lower bound. The hole is taken from its band's edge, though by this method it first traps itself in this crystal, by 0.68 eV, which would lower the zero-phonon line by as much. In our tests in GaN, this method's emission peaks were 0.15 to 0.9 eV too low.", "No run was made at a negative charge, since the search stops where PBEsol shows no level of the defect's own for more electrons, so such a state isn't ruled out.", "O₂ is taken as no richer than at 1000 K and 1 bar, and all else is at 0 K. With the Fermi level less than 3.35 eV above the valence-band top its energy is below zero, so it would form until it had pushed the Fermi level back."]}, "run_times": {"this_property": ["Our DFT code, r²SCAN single point (10 atoms, 60 k-points): 7 s on 4 vCPUs (AMD EPYC).", "Our DFT code, HSE06 single point with band energies (10 atoms, 3×3×3 k-mesh, bands at 8 k-points): 31 s on 16 vCPUs (AMD EPYC).", "Our DFT code, r²SCAN single point with band energies (10 atoms, 5×5×5 k-mesh, bands at 4 k-points): 15 s on 4 vCPUs (Intel Xeon).", "Our DFT code, r²SCAN DFPT Γ-point phonons, permittivity and Born charges with their ground state (10 atoms, 60 k-points, further k-points of its own for the field's response): 18 s on 16 vCPUs (AMD EPYC).", "pydefect, finite-size charge corrections, 9 runs: 2 s each on 4 vCPUs (Intel Xeon), summing to 18 s.", "Its runs, timed or not, include those on the perfect crystal, and any on an element, but not those behind its hull of competing phases."]}}